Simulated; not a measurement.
{"formula": "PbS", "space_group": "Fm-3m", "property": "the formation energy and the cohesive energy", "method": {"name": "the RPA on formation and cohesion, starting from the crystal as relaxed in r²SCAN+rVV10", "program": "VASP 6.6.1", "as_run": ["VASP calculated the energy by the RPA, with exact exchange, on r²SCAN's orbitals, for the structure that r²SCAN+rVV10 relaxed, and moved no atom."], "by_quantity": ["formation energy, cohesive energy: RPA"], "in_general": "Exact exchange plus correlation in the random-phase approximation (RPA), on r²SCAN's orbitals, for the relaxed crystal, its elements and most free atoms, without vibrations. It takes metals and magnets. In our tests it missed 41 measured formation enthalpies by 0.05 eV per atom on average, and r²SCAN by 0.07. Twelve light insulators' cohesive energies were 0.1 to 0.4 eV per atom below the measurements in Goldzak et al. (2022). VASP gives the exchange and correlation energies. In a second check, our DFT code repeats them for the crystal and most elements, but no free atom. Our own scripts combine and extrapolate runs with several cutoffs, k-meshes, boxes and frozen cores.", "caveats": ["The error is judged from the changes with the k-mesh and from tests against a second program. The cohesive energy's error also has an allowance for the free atoms, which is largest, and partly a guess, for an open d shell. Both errors leave out the RPA's own error.", "The RPA's orbitals, r²SCAN's and not PBEsol's, were chosen here partly because they matched measured energies and volumes slightly better, in tests that may have included this crystal."]}, "notes": ["VASP calculated the energy by the RPA, with exact exchange, on r²SCAN's orbitals, for the structure that r²SCAN+rVV10 relaxed, and moved no atom.", "The error is judged from the changes with the k-mesh and from tests against a second program. The cohesive energy's error also has an allowance for the free atoms, which is largest, and partly a guess, for an open d shell. Both errors leave out the RPA's own error. Between two forms of one formula the elements cancel, which usually leaves an error of 0.01 to 0.025 eV per atom. The calculations went as far as 216 k-points for PbS."], "structure": {"cell": {"a": 5.941}, "sites": [["Pb", "4a", 0, 0, 0], ["S", "4b", 0.5, 0.5, 0.5]], "relaxed_in": "r²SCAN+rVV10", "starting_structure": "a measured one from the Crystallography Open Database"}, "values": {"formation_energy_by_the_RPA_in_eV_per_atom": -0.64, "cohesive_energy_by_the_RPA_in_eV_per_atom": 3.51}, "notes_on_the_results": {"notes": ["Formation energy by the RPA: −0.64 ± 0.03 eV per atom, from fcc Pb (space group Fm-3m) and orthorhombic S₈ (space group Fddd), whose energies were found beforehand. That form of S is over our size limit for this set-up of the RPA, so its energy is taken as that of rhombohedral S₆ (space group R-3), less the 40 meV per atom by which r²SCAN+rVV10 puts that above it. Solid Pb and S are as r²SCAN+rVV10 relaxed them.", "r²SCAN+rVV10 itself gives a formation energy of −0.671 eV per atom.", "Cohesive energy by the RPA: 3.51 ± 0.06 eV per atom, from free atoms, without zero-point motion. For comparison, it gives 3.00 for fcc Pb and 2.73 for orthorhombic S₈, in eV per atom.", "r²SCAN+rVV10 itself gives a cohesive energy of 3.76 eV per atom. On the same structure as the RPA, exact exchange alone gives 1.5 eV per atom. All of these leave out spin–orbit coupling, which lowers a free atom of Pb, whose shell is open. That alone would make a measured cohesive energy lower, by up to about 0.73 eV per atom."], "on_the_method": {"uncertainty_of_the_calculation": {"formation energy": "0.03 eV per atom", "cohesive energy": "0.06 eV per atom"}}}, "run_times": {"this_calculation": ["Choice of k-meshes: 1 s on 4 vCPUs (AMD EPYC).", "VASP, r²SCAN ground state (2 atoms, 18×18×18 k-mesh): 28 s on 16 vCPUs (AMD EPYC).", "VASP, RPA@r²SCAN total energy with its ground state (2 atoms, 32 k-points, 400 eV cutoff, all bands, 267 eV response cutoff): 4.0 min on 16 vCPUs (AMD EPYC).", "VASP, EXX@r²SCAN energy with its ground state, 2 runs (2 atoms, 32 k-points): 17 to 20 s each on 16 vCPUs.", "VASP, RPA@r²SCAN total energy at reduced cutoffs with its ground state, 3 runs (2 atoms, 320 eV cutoff, bands to 158 eV, 108 eV response cutoff): from 56 s (32 k-points) to 2.7 min (6×6×6 k-mesh) on 16 vCPUs (AMD EPYC), summing to 4.9 min.", "Together these used 2.6 vCPU-hours."]}}